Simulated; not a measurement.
{"formula": "MgHfPdPt", "space_group": "F-43m", "property": "Bader charges", "method": {"name": "r²SCAN, with Bader's analysis of the density", "program": "our DFT code", "known_error": "In our tests on over 100 crystals, our DFT code's and VASP's mean charges of an element differed by 0.01 e in the median, and by about 0.3 e at most, in perchlorates, where our DFT code's match a calculation with all the electrons."}, "notes": ["A Bader charge is not an oxidation state: in a salt it's usually smaller, and in an alloy it also counts how the atoms share the space.", "Our own script averages the atoms' charges, and gives any maximum of the density on a bond between two like atoms of a non-metal or metalloid to those atoms.", "Electrons between the atoms, as in an electride, count as an atom's unless the density has a maximum there.", "The values leave out spin–orbit coupling."], "values": {"mean_charges_e": {"Mg": 1.6, "Hf": 1.81, "Pd": -1.3, "Pt": -2.11}, "mean_basin_volumes_Å3": {"Mg": 5.4, "Hf": 13.1, "Pd": 22.2, "Pt": 27.1}}, "structure": {"cell": {"a": 6.471}, "sites": [["Mg", "4a", 0, 0, 0], ["Hf", "4b", 0.5, 0.5, 0.5], ["Pd", "4c", 0.25, 0.25, 0.25], ["Pt", "4d", 0.75, 0.75, 0.75]], "relaxed_in": "r²SCAN", "starting_structure": "a calculated one from the Alexandria database"}, "ground_state": {"method": "r²SCAN", "program": "our DFT code", "energy_above_hull_meV_per_atom": 51, "magnetic_order": "none"}, "run_times": {"this_property": ["Our DFT code, r²SCAN single point with Bader charges (4 atoms, 15×15×15 k-mesh): 18 s on 4 vCPUs (AMD EPYC)."]}}